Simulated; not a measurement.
{"formula": "NaMgF3", "space_group": "Pnma", "property": "Seebeck coefficient against doping and temperature", "of": {"carriers": "electrons"}, "method": {"name": "Boltzmann equation at a constant relaxation time, on HSE06's bands with spin–orbit coupling, as our own script fitted them to its levels and r²SCAN's", "program": "The DFT code and BoltzTraP2 26.3.1", "known_error": "In our only tests with gaps over 1 eV in r²SCAN, on three oxides and TiCoSb, whose gaps reach 2.2 eV, it fell short of all 14 measured coefficients, typically by a third."}, "notes": ["BoltzTraP2 interpolated the bands from 95 k-points that symmetry leaves distinct, and misses further points near the edges by about 2 meV.", "Each mass is that of one parabolic band with as many electrons and the same conductivity or Seebeck coefficient.", "The values without an axis are for grains of all orientations side by side.", "While one sign of carrier conducts, the coefficient depends on how the relaxation time changes with energy, and not on its length. The second set of values has scattering in proportion to the density of states, which in doped crystals missed measurements by more, nearly always falling short, and sometimes had the wrong sign.", "The highest power factor is sought among the dopings of 10¹⁷ to 10²¹ per cm³ that give the coefficient the carriers' own sign, and leave the Fermi level within 0.5 eV of the gap.", "Doping only moves the Fermi level in the static crystal's bands, which is crude at 10²¹ per cm³. Phonon drag and polarons are left out, and whether the crystal can be so doped or so heated isn't calculated.", "The remaining notes are on the crystal's structure and ground state.", "The gap of a halide in r²SCAN is typically 25 to 35% too narrow, by our tests."], "caution": "Some of these results are doubtful; see the notes after them.", "structure": {"cell": {"a": 5.483, "b": 7.622, "c": 5.318}, "sites": [["Na", "4c", 0.0523, 0.25, 0.486], ["Mg", "4a", 0, 0, 0], ["F", "4c", 0.469, 0.25, 0.595], ["F", "8d", 0.2039, 0.5498, 0.7009]], "relaxed_in": "r²SCAN", "starting_structure": "a measured one from the Crystallography Open Database"}, "values": {"net_doping_per_cm3": [1e+18, 1e+19, 1e+20, 1e+21], "seebeck_coefficient_microvolt_per_K": {"300 K": [-415, -224, -74, null], "600 K": [-505, -309, -132, null], "900 K": [-558, -361, -175, null]}, "seebeck_coefficient_with_scattering_by_density_of_states_microvolt_per_K": {"300 K": [-367, -181, -51, null], "600 K": [-458, -264, -98, null], "900 K": [-511, -315, -135, null]}, "seebeck_coefficient_by_axis_microvolt_per_K": {"a": {"300 K": [-415, -224, -74, null], "600 K": [-505, -309, -132, null], "900 K": [-558, -361, -175, null]}, "b": {"300 K": [-415, -224, -74, null], "600 K": [-505, -309, -132, null], "900 K": [-559, -362, -176, null]}, "c": {"300 K": [-416, -224, -74, null], "600 K": [-505, -309, -132, null], "900 K": [-558, -361, -175, null]}}, "conductivity_over_relaxation_time_1e18_per_ohm_m_s": {"300 K": [0.051, 0.51, 5.0, null], "600 K": [0.051, 0.5, 5.0, null], "900 K": [0.05, 0.5, 4.9, null]}, "conductivity_over_relaxation_time_by_axis_1e18_per_ohm_m_s": {"a": {"300 K": [0.051, 0.51, 5.0, null], "600 K": [0.05, 0.5, 5.0, null], "900 K": [0.05, 0.5, 4.9, null]}, "b": {"300 K": [0.051, 0.51, 5.0, null], "600 K": [0.05, 0.5, 5.0, null], "900 K": [0.05, 0.5, 4.9, null]}, "c": {"300 K": [0.051, 0.51, 5.0, null], "600 K": [0.051, 0.51, 5.0, null], "900 K": [0.05, 0.5, 4.9, null]}}, "fermi_level_above_the_conduction_band_bottom_eV": {"300 K": [-0.06, 0.01, 0.14, null], "600 K": [-0.17, -0.05, 0.12, null], "900 K": [-0.31, -0.12, 0.1, null]}, "conductivity_mass_in_electron_masses": {"300 K": [0.55, 0.55, 0.56, null], "600 K": [0.56, 0.56, 0.57, null], "900 K": [0.57, 0.57, 0.57, null]}, "seebeck_mass_in_electron_masses": {"300 K": [0.55, 0.55, 0.55, null], "600 K": [0.55, 0.55, 0.55, null], "900 K": [0.55, 0.55, 0.55, null]}, "highest_power_factor_over_relaxation_time_1e10_W_per_m_K2_s": {"300 K": 3.1, "600 K": 8.7, "900 K": 16}, "doping_at_that_power_factor_per_cm3": {"300 K": 4e+19, "600 K": 1e+20, "900 K": 2e+20}, "seebeck_coefficient_at_that_power_factor_microvolt_per_K": {"300 K": -129, "600 K": -132, "900 K": -130}, "gap_of_these_bands_eV": 9.4}, "ground_state": {"method": "r²SCAN", "program": "dft", "energy_above_hull_meV_per_atom": 0, "magnetic_order": "none"}, "notes_on_the_results": {"notes": ["The bands are r²SCAN's, corrected by a fit to HSE06's own levels at 40 k-points. Near the edges the fit misses a point that is left out of it by about 2 meV, on average.", "The bands have a gap of 9.40 eV, against a gap of 8.04 eV in r²SCAN with spin–orbit coupling.", "Within 0.3 eV of their bottom, the conduction bands have minima at Γ (one valley).", "A null Seebeck coefficient at one doping is where the Fermi level would lie over 0.5 eV beyond the gap, which wasn't calculated.", "The remaining notes are on the crystal's structure and ground state.", "Only estimates put some other structures of this formula higher, so one may still be lower. They rest partly on a stored DFT result in the DFT code's r²SCAN, and partly on a structure that a learned potential relaxed, and DFT didn't."]}, "run_times": {"this_property": ["r²SCAN+SOC single point with band energies, 4 runs (20 atoms, 36 k-points): from 12 s (bands at 21 k-points) to 23 s (bands at 60 k-points) on 16 vCPUs (AMD EPYC), summing to 68 s.", "Gaussian-process model of a hybrid's correction to the bands, 3 runs: 2 to 3 s each on 4 vCPUs (AMD EPYC), summing to 7 s.", "HSE06+SOC single point with band energies, 3 runs (20 atoms, 24 k-points, light settings): from 93 s (bands at 12 k-points) to 99 s (bands at 9 k-points) on 16 vCPUs, summing to 4.8 min.", "BoltzTraP2, band interpolation and Boltzmann transport (20 atoms, 23 bands, 95 irreducible k-points): 12 s on 4 vCPUs (AMD EPYC).", "BoltzTraP2, band interpolation and search for valleys (20 atoms, 23 bands, 95 irreducible k-points): 5 s on 4 vCPUs (AMD EPYC).", "Together these used 97 vCPU-minutes."]}}